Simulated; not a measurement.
{"formula": "Y2Ni3Ru", "space_group": "R-3m", "property": "orbital make-up of the electronic states", "method": {"name": "r²SCAN, with Löwdin's projections of the states", "program": "our DFT code", "known_error": "In our tests on 61 crystals, our DFT code and VASP agreed within 0.05 eV on a centre and 1 point on a share nine times in ten, but another choice of orbitals often changes a share by 10 to 60% of itself, and typically moves a centre by 0.1 eV, or by 0.3 for an early metal's d and 0.7 for a metal's p."}, "notes": ["Our DFT code projects the states on free atoms' orbitals, made orthogonal by Löwdin's method, and our own script averages over energy, so counts and shares are approximate.", "A shell's centre is the mean energy of the middle 80% of its filled states, over all its element's atoms, and its marks are the means around their 10% and 90% points. Its count includes its share of the bonds, so a formally empty shell has one too.", "Energies are from the Fermi level, and states are counted down to −12 eV, or −17 for Y 4d. A shell may have gaps between its marks, so its centre is a mean and needn't be a level. Weight in a distant band can pull a mark far out, and the centre too.", "Densities of states are of both spins, and are converged to about 5%, except beside narrow peaks and in dips. Those at the Fermi level are averaged over about 0.1 eV, so beside a steep edge they take in its tail.", "The rest of the states lies in shells that aren't named, such as most elements' outer s, or in no orbital, as between the atoms. Most metals' empty p shells aren't projected on, so their neighbours' counts and shares take in part of that weight.", "The d shell of Y is wide enough to take in part of the neighbours' states, so its weight in the filled states and at the Fermi level can be too high."], "structure": {"cell": {"a": 5.042, "c": 12.816}, "sites": [["Y", "6c", 0, 0, 0.3758], ["Ni", "9d", 0.5, 0, 0.5], ["Ru", "3a", 0, 0, 0]], "relaxed_in": "r²SCAN", "starting_structure": "a calculated one from the Alexandria database"}, "values": {"filled_shells": {"Y 4d": {"electrons_per_atom": 2.3, "centre_eV": -2.48, "lower_mark_eV": -4.4, "upper_mark_eV": -0.6}, "Ni 3d": {"electrons_per_atom": 8.8, "centre_eV": -1.92, "lower_mark_eV": -3.2, "upper_mark_eV": -0.7}, "Ru 4d": {"electrons_per_atom": 7.5, "centre_eV": -2.21, "lower_mark_eV": -3.9, "upper_mark_eV": -0.5}}, "states_at_the_fermi_level_per_eV_per_atom": 0.74, "mean_states_per_eV_per_atom_in_ranges_from_the_fermi_level": {"−1.5 to 0 eV": 1.49, "−0.3 to 0 eV": 0.82, "0 to 0.3 eV": 0.92, "0 to 1.5 eV": 0.67}, "shares_at_the_fermi_level_percent": {"Ni 3d": 47, "Ru 4d": 21, "Y 4d": 19, "the rest": 13}, "states_at_the_fermi_level_per_eV_per_atom_of_its_element": {"Y 4d": 0.42, "Ni 3d": 0.7, "Ru 4d": 0.92}}, "ground_state": {"method": "r²SCAN", "program": "our DFT code", "energy_above_hull_meV_per_atom": 22, "magnetic_order": "none"}, "notes_on_the_results": {"notes": ["Within 1.5 eV of the Fermi level the density of states, per eV and atom and averaged over about 0.1 eV, is highest (2.62) at −1.10 eV. It stays above half of that from −2.83 to −0.83 eV, which reaches beyond those 1.5 eV. Within 1.5 eV of the Fermi level it is lowest (0.46) at +0.45 eV."]}, "run_times": {"this_property": ["Our DFT code, r²SCAN single point with density of states (6 atoms, 9×9×9 k-mesh, 16×16×16 k-mesh for the density of states): 12 s on 16 vCPUs (AMD EPYC)."]}}